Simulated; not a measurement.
{"formula": "Y6Bi2SbTe3", "space_group": "C2/m", "property": "surface energy and work function", "of": {"face": "(1 0 0)", "termination": "Y2BiTe, with Y2SbTe at 3.09 Å beneath it as cut"}, "method": {"name": "r²SCAN+rVV10 on a slab", "program": "dft", "known_error": "In our r²SCAN tests, work functions were 0.2 eV too low on average and up to 0.7 (37 faces of 16 crystals), and five elements' mean surface energies within 21% of measurement; compounds' are untested."}, "notes": ["The surface stress is rough: in our test on one face of a metal, it went from 0.8 to 1.9 N/m with the mesh and the thickness.", "The cut breaks 5.2 Y–Bi (3.10 Å) and 5.2 Y–Te (3.15 Å) bonds per nm², for the two new faces together.", "The slab is bare and stoichiometric. A learned potential (PET-OMat) chose its cut and starting positions, from which r²SCAN+rVV10 relaxed it. A reconstruction may have been missed, and no other thickness was tried.", "The values leave out spin–orbit coupling."], "structure": {"cell": {"a": 19.094, "b": 4.386, "c": 8.767, "beta": 102.92}, "sites": [["Y", "4i", 0.163, 0, 0.0829], ["Y", "4i", 0.1671, 0, 0.5818], ["Y", "4i", 0.5001, 0, 0.2408], ["Bi", "4i", 0.3335, 0, 0.6665], ["Sb", "2a", 0, 0, 0], ["Te", "2c", 0, 0, 0.5], ["Te", "4i", 0.3321, 0, 0.1663]], "relaxed_in": "r²SCAN+rVV10", "starting_structure": "a calculated one from the Alexandria database", "slab": {"atoms": 24, "thickness_A": 18.6, "surface_cell": {"a": 4.39, "b": 8.77, "gamma": 90.0}}}, "values": {"surface_energy_J_per_m2": 0.59, "work_function_eV": 3.27, "tensile_surface_stress_averaged_over_directions_N_per_m": 1.5, "outer_atoms_move_out_from_slab_middle_A": {"Y": -0.2, "Bi": 0.29, "Te": 0.14}}, "ground_state": {"method": "r²SCAN+rVV10", "program": "dft", "energy_above_hull_meV_per_atom": 6, "magnetic_order": "none"}, "run_times": {"this_property": ["The learned potential PET-OMat, first guess at the structure, which DFT may not use (12 atoms): 10 s on 4 vCPUs (AMD EPYC).", "The learned potential PET-OMat, screening and relaxations of candidate slabs, 3 runs (at most 112 atoms): from 38 s (1 face) to 3.4 min (17 faces) on 16 vCPUs (AMD EPYC), summing to 5.1 min.", "r²SCAN+rVV10 relaxation in a fixed cell, 6 runs (cell with vacuum): from 54 s (24 atoms, 45 k-points, 5 steps) to 7.2 min (48 atoms, 20 k-points, 7 steps) on 16 vCPUs, summing to 20 min.", "r²SCAN+rVV10 single point, 10 runs: from 54 s (24 atoms, 91 k-points, cell with vacuum) to 7.5 min (48 atoms, 42 k-points, cell with vacuum) on 16 vCPUs (Intel Xeon), summing to 29 min.", "Together these used 14 vCPU-hours.", "These runs were for 6 cuts of its faces together."]}}